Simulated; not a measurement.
{"formula": "Mn3FeTe6", "space_group": "R3", "property": "magnetic ground state among collinear orders", "method": {"name": "r²SCAN", "program": "dft", "known_error": "On metals of V to Ni other than oxides and halides in our tests, it told rightly whether a magnet has a net moment or is an antiferromagnet in 82 of 96, made strong magnets' net moments 14% too large on average, and gave moments to 13 of 22 that have no magnetic order. Its competing phases and elements may have used any of our builds. Put on one zero, their energies agreed within 0.13 meV per atom in nine of ten, but about one magnetic run in fifty ended in another state."}, "notes": ["The moments are spins alone, and a site's is that within a sphere whose radius is about 0.4 of its atom's shortest bond.", "A label such as Mn1 counts that element's sites, in the structure's order.", "The values with spin–orbit coupling rest on a further run, with no atom moved and the spins started along c. All the others leave it out.", "The polarisation is averaged over about 0.1 eV.", "Moments that are too large can reverse the polarisation's sign, as they do in iron.", "In our tests r²SCAN made most magnetic metals' net moments too large, a few by over half. A weak moment can be several times too large, and even a large one may not be real."], "caution": "Some of these results are doubtful; see the notes after them.", "values": {"magnetic_order": "ferrimagnetic", "kind_of_order_is_decided_in_this_method": true, "net_moment_μB_per_formula_unit": 7.16, "magnetisation_T": 0.32, "site_moments_μB": {"Mn1": 3.98, "Mn2": 4.0, "Mn3": 4.0, "Fe": -3.49, "Te1": -0.2, "Te2": -0.18}, "spin_polarisation_at_fermi_level_percent": 71, "with_spin_orbit": {"sizes_of_spin_moments_μB": {"Mn": 4.01, "Fe": 3.47, "Te": 0.17}, "net_spin_moment_μB_per_formula_unit": 7.36}, "without_it_on_the_same_k_points": {"sizes_of_spin_moments_μB": {"Mn": 4.0, "Fe": 3.48, "Te": 0.19}, "net_spin_moment_μB_per_formula_unit": 7.2}, "list_of_orders": [{"order": "the ground state's order (spins opposed in all of the Fe–Mn3 pairs at 3.31 Å, none of the Mn1–Mn2 pairs at 3.33 Å, all of the Fe–Mn1 pairs at 4.06 Å, all of the Fe–Mn2 pairs at 5.06 Å, none of the Mn1–Mn3 pairs at 5.07 Å and all of the Fe–Mn2 pairs at 5.08 Å)", "energy_meV_per_magnetic_atom": -77}, {"order": "parallel spins (2.8 μB on Fe)", "energy_meV_per_magnetic_atom": 0}, {"order": "spins opposed in all of the Fe–Mn3 pairs at 3.31 Å, all of the Mn1–Mn2 pairs at 3.33 Å, none of the Fe–Mn1 pairs at 4.06 Å, all of the Fe–Mn2 pairs at 5.06 Å, all of the Mn1–Mn3 pairs at 5.07 Å and all of the Fe–Mn2 pairs at 5.08 Å", "energy_meV_per_magnetic_atom": 4.6}]}, "structure": {"cell": {"a": 7.021, "c": 18.297}, "sites": [["Mn", "3a", 0, 0, 0], ["Mn", "3a", 0, 0, 0.1818], ["Mn", "3a", 0, 0, 0.5], ["Fe", "3a", 0, 0, 0.681], ["Te", "9b", -0.0156, 0.6524, 0.9246], ["Te", "9b", -0.0125, 0.3336, 0.423]], "relaxed_in": "r²SCAN", "starting_structure": "a calculated one from the Alexandria database"}, "ground_state": {"method": "r²SCAN", "program": "dft", "energy_above_hull_meV_per_atom": 72}, "notes_on_the_results": {"notes": ["By their coarse meshes of k-points, the list's energies can be several meV off.", "Spins are opposed in all of the Fe–Mn3 pairs at 3.31 Å and in none of the Mn1–Mn2 pairs at 3.33 Å.", "This is the lowest state found from 53 collinear starts. The list's distances and energies, per Mn or Fe atom, are from rougher runs with fewer k-points, on one structure close to the final one. With the two compared states relaxed and with the full k-points, this state lies 59 meV per Mn or Fe atom below parallel spins. The list leaves out further states, from +8.1 up."]}}